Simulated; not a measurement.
{"formula": "GdPdBi", "space_group": "F-43m", "property": "relaxed structure and ground state", "method": {"name": "PBE0", "program": "dft", "in_general": "The crystal is relaxed with density functional theory in a plane-wave PAW code, using PBE0, a hybrid functional with a quarter of exact exchange, with spin. DFT starts from a learned potential's guess (PET-MAD or PET-OMat) where that lies near the starting structure, and from the starting structure too where the guess goes far. A few collinear magnetic orders are tried wherever a moment survives, and the relaxation keeps the starting symmetry unless such an order lowers it. All this is at 0 K, for perfectly ordered crystals, without zero-point energy, spin–orbit coupling, a Hubbard U or long-range dispersion forces. Here r²SCAN relaxes each crystal first and searches its magnetic orders. PBE0 then relaxes it again on a coarser k-mesh, and its energy is corrected to the usual mesh by the change that r²SCAN shows between the two. In HSE06, where we tested it, that leaves an error of about 2 meV per atom in an insulator, and up to 20 in a metal. Where both functionals give a crystal no moments and a gap of over 0.15 eV, and r²SCAN shows that the coarser mesh displaces its structure, that is corrected in the same way.", "caveats": ["Spin–orbit coupling, which is left out, may narrow or close this gap. In our tests on 266 insulators with bismuth, pooled over methods from PBE and r²SCAN to hybrids and G₀W₀, it took 0.45 eV off the gap in the median, and up to 1.7."]}, "values": {"volume_Å3_per_atom": 25.32, "density_g_per_cm3": 10.33, "formation_energy_eV_per_atom": -1.155, "band_gap_eV": 0.91, "least_direct_gap_eV": 0.96, "magnetic_order": "antiferromagnetic", "net_spin_moment_μB_per_formula_unit": 0.0, "largest_atomic_spin_moment_μB": 7.07}, "structure": {"cell": {"a": 6.722}, "sites": [["Gd", "4a", 0, 0, 0], ["Pd", "4c", 0.25, 0.25, 0.25], ["Bi", "4b", 0.5, 0.5, 0.5]], "relaxed_in": "PBE0", "starting_structure": "a calculated one from the Materials Project", "before_relaxation": {"space_group": "F-43m", "cell": {"a": 6.736}, "sites": [["Gd", "4a", 0, 0, 0], ["Pd", "4c", 0.25, 0.25, 0.25], ["Bi", "4b", 0.5, 0.5, 0.5]]}}, "notes_on_the_results": {"notes": ["Relaxed GdPdBi: space group F-43m, 3 atoms in the primitive cell, 25.32 Å³ per atom, 10.33 g/cm³", "Neighbours: Gd has 4 Pd at 2.91 Å and 6 Bi at 3.36 Å. Pd has 4 Gd at 2.91 Å and 4 Bi at 2.91 Å. Bi has 4 Pd at 2.91 Å and 6 Gd at 3.36 Å.", "Formation energy: −1.155 eV per atom, from ferromagnetic hcp Gd (space group P6_3/mmc), fcc Pd (space group Fm-3m, ferromagnetic in the lowest state that our search found in PBE0, unlike the real metal) and rhombohedral Bi (space group R-3m).", "Magnetism: antiferromagnetic, with no net moment. Spins are opposed in half of the Gd–Gd pairs at 4.75 Å and in all at 6.72 Å. The spins form alternating (111) layers, 3.9 Å apart. The moments within atomic spheres, whose radii are about 0.4 of each atom's shortest bond and so grow with it, are Gd ±7.07 μB. r²SCAN searched the magnetic orders from four collinear starts, and its best with opposed spins was then relaxed in PBE0, as were parallel spins. In PBE0 it lies 7.0 meV per Gd below them. In r²SCAN itself, the best order with opposed spins lies 8.5 meV per Gd below parallel spins.", "r²SCAN had relaxed the crystal to 25.39 Å³ per atom.", "Band gap (PBE0): 0.91 eV, indirect. The least direct gap is 0.96 eV. That is in the zone of the magnetic cell, which is twice as large as the crystal's primitive cell and folds its bands. Spin–orbit coupling, which is left out, may narrow or close this gap. In our tests on 266 insulators with bismuth, pooled over methods from PBE and r²SCAN to hybrids and G₀W₀, it took 0.45 eV off the gap in the median, and up to 1.7. On this structure r²SCAN's gap is 0.25 eV, and direct."]}, "run_times": {"this_calculation": ["r²SCAN single point, 11 runs (spin-polarised): from 4 s (3 atoms, 5×5×5 k-mesh) to 22 s (12 atoms, 128 k-points, light settings) on 4 vCPUs (AMD EPYC), summing to 95 s.", "r²SCAN single point (6 atoms, 1,372 k-points, spin-polarised): 12 s on 16 vCPUs (AMD EPYC).", "r²SCAN relaxation (3 atoms, 8×8×8 k-mesh, spin-polarised, 4 steps): 8 s on 4 vCPUs (AMD EPYC).", "r²SCAN relaxation (3 atoms, 14×14×14 k-mesh, spin-polarised, 3 steps): 9 s on 16 vCPUs (AMD EPYC).", "PBE0 single point, 3 runs (spin-polarised): from 13 s (3 atoms, 128 k-points) to 28 s (6 atoms, 64 k-points) on 16 vCPUs (AMD EPYC), summing to 55 s.", "PBEsol+U single point, 6 runs (spin-polarised): from 3 s to 7 s (both of those: 6 atoms, 25 k-points) on 4 vCPUs (AMD EPYC), summing to 24 s.", "PBEsol+U search for the lowest filling of the orbitals, 3 runs (spin-polarised, light settings): from 2 s (3 atoms, 3×3×3 k-mesh) to 5 s (6 atoms, 25 k-points) on 4 vCPUs (AMD EPYC), summing to 12 s.", "PBE0 single point, 3 runs (spin-polarised): from 18 s (3 atoms, 128 k-points) to 1.8 min (6 atoms, 64 k-points) on 16 vCPUs (AMD EPYC), summing to 3.4 min.", "PBE0 relaxation, 2 runs (spin-polarised, 3 steps): 21 s (3 atoms, 128 k-points) and 1.8 min (6 atoms, 64 k-points) on 16 vCPUs (AMD EPYC).", "r²SCAN single point with band energies (6 atoms, 256 k-points, bands at 98 k-points, spin-polarised): 10 s on 16 vCPUs (AMD EPYC).", "r²SCAN single point with band energies, 2 runs (6 atoms, 256 k-points, spin-polarised): 11 s (bands at 3 k-points) and 12 s (bands at 14 k-points) on 4 vCPUs (AMD EPYC).", "PBE0 single point with band energies, 2 runs (6 atoms, 49 k-points, spin-polarised): 30 s (bands at 1 k-point) and 52 s (bands at 3 k-points) on 16 vCPUs (AMD EPYC).", "PBE0 single point with band energies (6 atoms, 49 k-points, bands at 1 k-point, spin-polarised): 1.8 min on 16 vCPUs (Intel Xeon).", "Together these used 2.9 vCPU-hours."]}}